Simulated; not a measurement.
{"formula": "RhPt5In2", "space_group": "Pbam", "property": "optical response and colour of a metal", "method": {"name": "r²SCAN", "program": "dft", "known_error": "In our tests on 21 metals, its reflectance near 633 nm missed the measured one by 4 percentage points in the median, but by 19 to 28 in copper, TiN and AuAl₂, and in an earlier test by 38 in VN."}, "notes": ["The spectrum is that of independent particles, without local fields or spin–orbit coupling. The free electrons' damping isn't calculated, but taken as 0.1 eV. The transitions between bands are smeared by 0.1 eV, and their lifetimes, which would smooth peaks and dips, are left out.", "A reflectance is a flat surface's at normal incidence, and the colour is that of its mirror reflection in daylight. They and ε are means over polarisations. The film is free-standing and has that mean ε, and the sunlight is AM1.5G. The sphere is far smaller than the wavelength, and a value for a range is a mean over photon energy.", "The lowest plasmon is taken as the first energy at which ε₁ rises through zero with an ε₂ under 2, or under 5 if that zero is sharp. The strongest peak of energy loss can lie far higher. Over 8 eV ε₁ often grazes zero, so the plasmon can be many eV wide, and another zero could have counted. Its energy hasn't been tested against measurement."], "values": {"unscreened_plasma_energy_of_free_electrons_eV": 4.58, "least_unscreened_plasma_energy_over_polarisations_eV": 4.52, "polarisation_of_plasmon_and_onset": "none, as they are those of the mean ε", "lowest_plasmon_eV": 22.62, "interband_onset_eV": null, "reflectance_percent": {"450 nm": 59, "550 nm": 68, "633 nm": 64, "650 nm": 63}, "permittivity_at_633_nm": {"ε1": -0.36, "ε2": 39}, "interband_ε2": {"0.5 eV": 34, "0.75 eV": 37, "1 eV": 33, "1.25 eV": 28, "1.5 eV": 25, "2 eV": 39, "3 eV": 14, "5 eV": 6.5}, "plasmonic_quality_−ε1/ε2_at_633_nm": 0.01, "colour_CIELAB": {"L*": 85, "a*": -3, "b*": 6, "C*": 7}, "sunlight_absorbed_by_an_opaque_piece_percent": 37, "daylight_through_a_10_nm_film_percent": 14, "width_of_hyperbolic_range_eV": 0.0, "absorption_of_a_small_sphere_in_water_um2_per_um3": {"400 to 700 nm": 13, "700 to 1350 nm": 4.6}, "mean_interband_ε2_from_800_to_2500_nm": 31}, "structure": {"cell": {"a": 5.672, "b": 11.345, "c": 3.977}, "sites": [["Rh", "2a", 0, 0, 0], ["Pt", "2c", 0, 0.5, 0], ["Pt", "4g", 0.0068, 0.2494, 0], ["Pt", "4h", 0.2463, 0.6236, 0.5], ["In", "4h", 0.2426, 0.8762, 0.5]], "relaxed_in": "r²SCAN", "starting_structure": "a calculated one from the Alexandria database"}, "ground_state": {"method": "r²SCAN", "program": "dft", "energy_above_hull_meV_per_atom": 16, "magnetic_order": "none"}, "notes_on_the_results": {"notes": ["The free electrons' plasma energy is 4.58 eV (4.6 along a, 4.6 along b and 4.5 along c). The mean ε₁ first rises through zero at 1.36 eV, but with an ε₂ of 27 that is too damped to count as a plasmon. The lowest zero that is sharp, or has little loss, is the plasmon at 22.62 eV.", "Up to 8 eV, the mean ε₂ of the transitions between bands has a local peak of 39 at 2.0 eV. It is already over 1 at 0.3 eV, the lowest energy that is looked at, so no onset is given. A clear window, in which it stays under 1 just above the plasmon, is looked for only where the plasmon lies under 5 eV.", "At 633 nm, by axis, ε is 0.51 + 38i along a, −0.01 + 39i along b and −1.6 + 41i along c.", "The absorption of a small sphere of it in water has no strong, clear peak between 0.5 and 5 eV, but rises to 68 μm² per μm³ by 5 eV. The sphere's plasmon needs ε₁ near −3.5 and a small ε₂.", "From 6.75 eV to 7.16 eV, ε₁ is negative for one polarisation and positive for another, and that is the widest of several such stretches. But to count as hyperbolic it has to be larger in size than ε₂ in both, and no such range is 0.05 eV wide. Within that stretch it comes nearest at 6.92 eV, where ε is −0.03 + 5.8i along a, −0.13 + 5.8i along b and 0.14 + 5.8i along c."]}, "run_times": {"this_property": ["r²SCAN single point with independent-particle optics (16 atoms, 240 k-points, 120-point k-mesh for the optics, 273 bands, k·p interpolation between the k-points): 4.9 min on 4 vCPUs (AMD EPYC)."]}}